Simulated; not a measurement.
{"formula": "Tb5As2O10Cl", "space_group": "C2/m", "property": "refractive index and optical absorption", "method": {"name": "r²SCAN by independent particles, moved to HSE06's gap, without excitons, local fields, phonons or spin–orbit coupling", "program": "our DFT code", "known_error": "We have no test with 4f electrons held in the core, and in our tests on 54 other crystals with direct gaps over 1.2 eV, it missed the refractive index measured below the gap by 3% on average."}, "notes": ["The 4f electrons of Tb are held in the core, so every transition from or to them is missing, and the real crystal can absorb light below these onsets.", "The remaining notes are on the crystal's structure and ground state.", "Tb is calculated as trivalent, with its 4f electrons held in the core, so their moment and levels are left out. Its PAW file is pslibrary's, regenerated with an added f projector that was set by agreement with VASP.", "Tb's filled 4f level can really lie above the anions' bands, and narrow the gap greatly.", "The gap in r²SCAN is usually too narrow, unless a real 4f level lies inside it."], "values": {"refractive_index_at_long_wavelengths": 2.0, "electronic_permittivity": 4.0, "refractive_index_at_589_nm": 2.04, "refractive_index_at_589_nm_by_polarisation": {"at 5° from c": 1.99, "along b": 2.06, "nearly perpendicular to the bc plane": 2.07}, "birefringence_at_long_wavelengths": 0.079, "birefringence_at_589_nm": 0.085, "abbe_number": 33, "onset_of_direct_absorption_at_1_per_μm_eV": 4.53, "onset_above_band_gap_eV": 0.16, "onset_of_direct_absorption_at_10_per_μm_eV": 4.61, "direct_absorption_at_589_nm_per_μm": 0, "efficiency_of_an_ideal_solar_cell_0.5_μm_thick_by_direct_absorption_percent": 0.0}, "structure": {"cell": {"a": 12.014, "b": 5.536, "c": 8.732, "beta": 115.46}, "sites": [["Tb", "2a", 0, 0, 0], ["Tb", "4i", 0.2567, 0, 0.8778], ["Tb", "4i", 0.4991, 0, 0.2911], ["As", "4i", 0.2144, 0, 0.3944], ["O", "4i", 0.3643, 0, 0.4067], ["O", "8j", 0.12, 0.2527, 0.9126], ["O", "8j", 0.1409, 0.2375, 0.243], ["Cl", "2c", 0, 0, 0.5]], "relaxed_in": "r²SCAN", "starting_structure": "a guess, made by putting other elements into another crystal's structure, and relaxing or resizing it with learned potentials"}, "ground_state": {"method": "r²SCAN", "program": "our DFT code", "energy_above_hull_meV_per_atom": 0, "magnetic_order_without_4f_moments": "none"}, "notes_on_the_results": {"notes": ["Every transition is moved up by 0.72 eV, which makes the least direct gap 4.53 eV, as in HSE06. The band gap in HSE06 is 4.38 eV, and without phonons nothing is absorbed between the two.", "The transition across r²SCAN's least direct gap, at Γ, is allowed: its Kane energy 2|p|²/m is 1.81 eV, as a mean over polarisations. That is summed over the 2 transitions within about 0.03 eV of the lowest.", "Some polarisation reaches 1 per μm at 4.53 eV, and at 4.65 eV all of them do, a spread of 0.11 eV. The first polarisation lies along b and the last perpendicular to the bc plane, 90° apart.", "Up to 12 eV, the mean ε₂, smoothed by 0.1 eV, has peaks of 1.2 at 4.7 eV, 1.4 at 5.2 eV and 6.0 at 8.8 eV.", "The onsets share the error of HSE06's gap. In our tests on crystals other than halides to which it gave 4 to 6 eV, HSE06 missed 14 measured band gaps by 0.4 eV on average, nearly always too narrow, and 28 edges of absorption by as much, either way."]}, "run_times": {"this_property": ["Our DFT code, HSE06 single point with band energies (18 atoms, 30 k-points, bands at 7 k-points): 3.0 min on 16 vCPUs (Intel Xeon).", "Our DFT code, r²SCAN single point with independent-particle optics (18 atoms, 72 k-points, 36-point k-mesh for the optics, 157 bands, k·p interpolation between the k-points): 2.2 min on 4 vCPUs (Intel Xeon).", "Our DFT code, r²SCAN single point with independent-particle optics (18 atoms, 72 k-points, 1 k-point for the optics, 57 empty bands): 38 s on 4 vCPUs (Intel Xeon).", "Together these used 59 vCPU-minutes."]}}